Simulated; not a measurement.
{"formula": "NaPtBr5", "space_group": "C2/c", "property": "relaxed structure and formation energy", "method": {"name": "r²SCAN+rVV10", "program": "dft"}, "notes": ["The values with spin–orbit coupling rest on a further run, with no atom moved. All the others leave it out.", "The hull is built from a list of measured and predicted phases of these elements, in the same method. Most of those were relaxed by a learned potential and then loosely by DFT, which in a few left the potential's cell as it was.", "In our tests the cohesive energies of 22 transition metals missed by 0.4 eV per atom on average, and a compound carries its elements' errors in proportion.", "A label such as Br1 counts that element's sites, in the structure's order.", "The formation energy is relative to bcc Na, fcc Pt and solid Br₂.", "Our list of phases has no other structure of this formula, so none was compared."], "caution": "Some of these results are doubtful; see the notes after them.", "structure": {"cell": {"a": 8.133, "b": 11.526, "c": 8.865, "beta": 111.14}, "sites": [["Na", "4e", 0, 0.3824, 0.25], ["Pt", "4a", 0, 0, 0], ["Br", "4e", 0, 0.0977, 0.25], ["Br", "8f", 0.1247, 0.1893, 0.6219], ["Br", "8f", 0.1969, 0.4242, 0.9439]], "relaxed_in": "r²SCAN+rVV10", "before_relaxation": {"source": "a calculated one from the Alexandria database", "space_group": "C2/c", "cell": {"a": 7.646, "b": 13.926, "c": 9.095, "beta": 103.87}, "sites": [["Na", "4e", 0, 0.4394, 0.25], ["Pt", "4a", 0, 0, 0], ["Br", "4e", 0, 0.0797, 0.25], ["Br", "8f", 0.1496, 0.1544, 0.6009], ["Br", "8f", 0.198, 0.422, 0.9759]]}}, "values": {"formation_energy_eV_per_atom": -0.699, "energy_above_hull_meV_per_atom": 64, "cohesive_energy_eV_per_atom": 2.79, "band_gap_eV": 0.32, "gap_is_direct": true, "least_direct_gap_eV": 0.32, "density_g_per_cm3": 5.29, "volume_Å3_per_atom": 27.68, "magnetic_order": "none", "formation_energy_with_spin_orbit_eV_per_atom": -0.698, "band_gap_with_spin_orbit_eV": 0.37, "least_direct_gap_with_spin_orbit_eV": 0.37, "dimensions_of_bonding": 3, "is_polar": false, "nearest_neighbours_Å": {"Pt–Br": 2.48, "Na–Br": 2.92}, "neighbours": {"Na": "7 Br at 2.92 to 3.65 Å [2 more Br at 3.80 Å]", "Pt": "6 Br (2 at 2.48 and 4 at 2.49 Å) [PtBr₆ octahedron, angles 82 to 98°]", "Br1": "2 Pt at 2.49 Å (126° apart) and 1 Na at 3.28 Å", "Br2": "1 Pt at 2.48 Å and 1 Na at 2.96 Å", "Br3": "1 Pt at 2.49 Å and 2 Na at 2.92 and 3.65 Å"}, "lowest_mixture_of_other_formulas": [{"formula": "Na2PtBr6", "space_group": "P2_1/c", "share_of_atoms": 0.643, "formation_energy_eV_per_atom": -1.01, "structure_is_by_analogy": true}, {"formula": "PtBr4", "space_group": "Pbca", "share_of_atoms": 0.357, "formation_energy_eV_per_atom": -0.318, "structure_is_by_analogy": true}], "energy_above_that_mixture_meV_per_atom": 64}, "notes_on_the_results": {"notes": ["DFT reaches this structure both by itself and after a learned potential has taken the relaxation's first steps. No distortion of lower symmetry was looked for, except any that an order of spins or orbitals brings, so the crystal may be unstable against one.", "With a gap as narrow as this crystal's, r²SCAN+rVV10 can put the wrong valley lowest, as it does in Ge.", "The crystal's relaxation moved far from the starting structure.", "Through its 7 Br, Na shares edges with 2 Na and 2 Pt, and corners with 4 Pt. Through its 6 Br, Pt shares edges with 2 Na, and corners with 4 Na and 2 Pt (Pt–Br–Pt 126°).", "The crystal's strongest bonds, judged by their lengths, formed layers before its relaxation, and now form a three-dimensional network. A bond that joins them, Na–Br, has shortened from 5.01 to 3.28 Å.", "No moments survive from a start with parallel spins.", "The band gap is direct, at the zone-boundary point k = (0, 1, 0). Here k is in the reciprocal axes of the conventional cell.", "Spin–orbit coupling changes the gap by at most a third, and on average narrows the direct gaps by under a third of the least one, so the bands are taken not to be inverted by it.", "In r²SCAN+rVV10, a gap as narrow as this crystal's is often half the real one, or less."], "on_the_method": {"known_error": "On compounds with a large volume per atom in our tests, it missed measured formation enthalpies by 0.06 eV per atom and volumes by 1.7% on average. Its competing phases and elements may have used any of our builds. Put on one zero, their energies agreed within 0.13 meV per atom in nine of ten, but about one magnetic run in fifty ended in another state."}}, "run_times": {"relaxation_and_ground_state": ["The learned potential PET-MAD, first guess at the structure, which DFT may not use (14 atoms): 13 s on 4 vCPUs (AMD EPYC).", "r²SCAN+rVV10 single point, 4 runs (14 atoms): from 11 s (30 k-points, light settings) to 30 s (24 k-points, spin-polarised) on 4 vCPUs (Intel Xeon), summing to 75 s.", "r²SCAN+rVV10 single point, 4 runs (14 atoms): from 4 s (96 k-points) to 18 s (128 k-points) on 16 vCPUs, summing to 41 s.", "r²SCAN+rVV10 relaxation, 3 runs (14 atoms): from 4 s (24 k-points, 2 steps) to 25 s (48 k-points, 9 steps) on 16 vCPUs (Intel Xeon), summing to 48 s.", "r²SCAN+rVV10 single point with band energies, 2 runs (14 atoms, 63 k-points): 14 s (bands at 22 k-points) and 27 s (bands at 114 k-points) on 16 vCPUs (Intel Xeon).", "r²SCAN+rVV10+SOC single point with band energies, 2 runs (14 atoms, 30 k-points): 9 s (with a search for the band edges over many further k-points) and 15 s (bands at 10 k-points) on 16 vCPUs.", "Together these used 47 vCPU-minutes."]}}